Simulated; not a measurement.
{"title": "Dissociative adsorption, on bare Ni(111): N₂H₄ dissociates at a bond to H", "sort": "dissociative adsorption", "process": "Steps of this sort occur in chemical vapour and atomic layer deposition. These molecules and this surface are one of many combinations that were calculated for comparison, and need not be a working process.", "equation": "N₂H₄ → NHNH₂* + H*", "notation": "A star marks what is bound to the surface.", "surface": "bare Ni(111)", "molecules": ["N₂H₄, hydrazine"], "series": [{"series": "on several surfaces: N₂H₄ dissociates at a bond to H", "what_changes": "the surface", "here": "bare Ni(111)"}, {"series": "on bare Ni(111): HY dissociates at a bond to H", "what_changes": "the molecule HY", "here": "N₂H₄"}], "method": {"slab": "The slab was cut from the bulk crystal, with 4 atomic layers. The lowest 2 are held at the bulk's places. The cell has r²SCAN+rVV10's own lattice constants. For this record DFT relaxed all but the 32 held atoms of the slab's 64 (Ni₆₄), in a periodic cell of 9.80 by 9.80 Å at 120° (0.83 nm²) that is 22.5 Å high.", "dft": "Plane-wave PAW DFT in our DFT code, with a cutoff of 510 eV (around which the plane waves fade out), a 3×3 mesh of k-points shifted from Γ by 0.5 and 0.5 of a step, Gaussian smearing of 0.2 eV and a dipole correction. Each gas is one molecule in a box, at the same cutoff. Structures were converged on r²SCAN+rVV10's own forces, to 0.03 eV/Å unless a doubt says otherwise, by our optimiser, in which a learned potential only chooses the next point. Each energy is then a single point with a search for lower electronic states, magnetic ones included. That search keeps the metal's magnetic order.", "search": "Paths were searched with the potential PET-MAD (PET-MAD-S 1.6, learned from r²SCAN without spin), with D3(BJ) added. From 2 choices of reacting atoms it relaxed 218 poses with the bonds half made, tried to climb from 31 of them to saddles, and drove the bonds from 20 other starts, and found 50 paths, repeats included. The choices were of these sorts: over one Ni atom; with the molecule's H brought to a Ni atom bonded to nine Ni, and its N to a Ni atom bonded to nine Ni. A second learned potential made 154 further searches for saddles and relaxed 200 poses of the adsorbed gas. The path that is given began as the second potential's proposal. 8 of the lowest paths were then tried in DFT. The record gives one that runs downhill from the gas if there is one, and otherwise the lowest, preferring those without side reactions. Each saddle has a negative curvature in DFT, and was followed down on both sides. A lower path, or another reaction altogether, may exist. Any barrier between the gas and the path's start wasn't searched for in DFT.", "zero_point_terms": "They are harmonic, from the vibrations of 8 atoms at and around the reacting bonds, with all the others held. Each is for r²SCAN+rVV10's own states, and needn't suit a method whose value is between others."}, "known_errors": ["This sort of step missed our check against measurements. Against 10 barriers from the gas to the dissociation of H₂, CH₄ and NH₃ on elemental metals, derived from experiments, r²SCAN+rVV10 was off by 0.34 eV on average (55% of their mean size), and too low in 9. Of 24 differences over 0.3 eV between those cases, r²SCAN+rVV10 had the right sign in 24, and was off by 0.26 eV (35%) on average. Most of the references are for a rigid face, where ours relaxes. That of H₂ on Ru is on the way in from the gas, where ours is a later saddle. No precursor was checked.", "In 97 random steps of this kind, searched with one potential, a second search with twice the tries found a path more than 0.1 eV lower, or one with no barrier, in 16, where barriers averaged 0.9 eV. Three slower ones hadn't ended, and neither search can find a mechanism that wasn't among its routes.", "On our structures, mostly of non-metals, VASP's single points repeated 133 of r²SCAN+rVV10's barriers to 0.008 eV on average (1% of their mean size), and 159 reaction energies to 0.012 eV (1%). A finer k-mesh moved such values by under 0.01 eV on average (under 1%), and by 0.17 eV at most.", "Energies are electronic ones, extrapolated to no smearing, with no zero-point, thermal or entropy terms and no spin–orbit coupling. They hold for this slab and coverage, and the slab's size wasn't varied for this case."], "reacting_bonds": {"site_and_mechanism": "with the molecule's H brought to a Ni atom bonded to nine Ni, and its N to a Ni atom bonded to nine Ni", "bonds_to_break": ["H67–N65"], "pairs_that_the_search_drew_together": ["H67–Ni51", "N65–Ni52"]}, "outcome": "One saddle was found on the path.", "values": [{"quantity": "barrier", "definition": "The energy of the saddle less that of the path's start.", "eV": {"r²SCAN+rVV10": 0.94, "rev-vdW-DF2": 0.95, "RPBE": 1.12}, "agreement": "The slab's 2 methods with dispersion span 0.01 eV, or 1% of r²SCAN+rVV10's value.", "zero_point_term_to_add_eV": {"r²SCAN+rVV10": -0.19}}, {"quantity": "saddle's energy from the gas", "definition": "The energy of the saddle less that of the reactants apart. It's negative where the saddle lies below the gas's level.", "eV": {"r²SCAN+rVV10": -0.51, "rev-vdW-DF2": -0.3, "RPBE": 0.76}, "zero_point_term_to_add_eV": {"r²SCAN+rVV10": -0.11}}, {"quantity": "reverse barrier", "definition": "The energy of the saddle less that of the path's end.", "eV": {"r²SCAN+rVV10": 1.49, "rev-vdW-DF2": 1.37, "RPBE": 1.39}, "agreement": "The slab's 2 methods with dispersion span 0.12 eV, or 8% of r²SCAN+rVV10's value.", "zero_point_term_to_add_eV": {"r²SCAN+rVV10": -0.04}}, {"quantity": "adsorption energy", "definition": "The energy of the path's start less that of the reactants apart. It's negative where the gas binds, before it reacts. Only places near the reacting sites were searched.", "eV": {"r²SCAN+rVV10": -1.45, "rev-vdW-DF2": -1.25, "RPBE": -0.36}, "zero_point_term_to_add_eV": {"r²SCAN+rVV10": 0.08}}, {"quantity": "reaction energy", "definition": "The energy of the path's end less that of the reactants apart. It's negative where the step releases energy. The product is the minimum in which this path ends, and may not be the lowest.", "eV": {"r²SCAN+rVV10": -2.0, "rev-vdW-DF2": -1.67, "RPBE": -0.63}, "zero_point_term_to_add_eV": {"r²SCAN+rVV10": -0.06}}], "rate_constants": {"about": "log₁₀ of rates in s⁻¹ over one saddle at one site, by harmonic transition-state theory. Each takes its method's energies, and r²SCAN+rVV10's quantum vibrations of the atoms that the zero-point terms cover, with those under 50 cm⁻¹ raised to that. The spread is that of the methods with dispersion. It isn't the whole error, since tunnelling, other paths, anharmonic motion and the other atoms' entropy are left out. None is given where a barrier is too low for the theory, or from a molecule that the method binds by under 3kT. They haven't been checked against measurements, and aren't rates of growth or etching.", "tables": [{"of": "From the gas over the saddle. It's for a free site and an ideal gas at 1 Torr, and holds while adsorbed molecules mostly desorb again. None is given where they would mostly fill the site.", "rates": [{"celsius": 300, "log10_per_second": {"r²SCAN+rVV10": null, "rev-vdW-DF2": 4.4, "RPBE": -4.9}}, {"celsius": 400, "log10_per_second": {"r²SCAN+rVV10": null, "rev-vdW-DF2": 3.9, "RPBE": -4.0}}]}, {"of": "From the path's start over the saddle. The molecule can desorb instead, so this doesn't rank gases by how readily they react.", "rates": [{"celsius": 100, "log10_per_second": {"r²SCAN+rVV10": 2.4, "rev-vdW-DF2": 2.3, "RPBE": 0.0}, "spread_in_decades": 0.1}, {"celsius": 200, "log10_per_second": {"r²SCAN+rVV10": 4.6, "rev-vdW-DF2": 4.5, "RPBE": 2.8}, "spread_in_decades": 0.1}, {"celsius": 300, "log10_per_second": {"r²SCAN+rVV10": 6.1, "rev-vdW-DF2": 6.0, "RPBE": 4.5}, "spread_in_decades": 0.1}, {"celsius": 400, "log10_per_second": {"r²SCAN+rVV10": 7.1, "rev-vdW-DF2": 7.0, "RPBE": 5.8}, "spread_in_decades": 0.1}]}, {"of": "Backwards from the path's end over the saddle.", "rates": [{"celsius": 100, "log10_per_second": {"r²SCAN+rVV10": -6.5, "rev-vdW-DF2": -4.9, "RPBE": -5.1}, "spread_in_decades": 1.6}, {"celsius": 200, "log10_per_second": {"r²SCAN+rVV10": -2.2, "rev-vdW-DF2": -1.0, "RPBE": -1.1}, "spread_in_decades": 1.2}, {"celsius": 300, "log10_per_second": {"r²SCAN+rVV10": 0.6, "rev-vdW-DF2": 1.6, "RPBE": 1.4}, "spread_in_decades": 1.0}, {"celsius": 400, "log10_per_second": {"r²SCAN+rVV10": 2.5, "rev-vdW-DF2": 3.4, "RPBE": 3.3}, "spread_in_decades": 0.9}]}]}, "notes": ["A separate search over sites and conformers found no product of this equation alone that lies more than 0.05 eV below this path's."], "states": {"about": "All of these are r²SCAN+rVV10's, unless a key names another method. An atom's number is its place in the cell, and a bonded neighbour is any atom within about 1.3 times the sum of the covalent radii, which at a saddle can be a mere contact. Energies count from the surface before the step, with any arriving gas far away. An imaginary wavenumber is from DFT's curvature along a direction that the optimiser's model gave, so its size is a lower limit. Stiff vibrations are the harmonic ones above 1300 cm⁻¹, of the atoms around the reacting bonds alone. Atoms' moments are Hirshfeld's. Where a molecule has no bound empty level, its LUMO is a state of its box. A d band's centre is taken from 10 eV below the Fermi level to 5 eV above. The dipole is the whole cell's, and is positive where its positive end is on top.", "in_order": [{"state": "the surface before the step", "is": "a minimum", "bonded_neighbours_Å": {"Ni51": "9 Ni at 2.44 to 2.45", "Ni52": "9 Ni at 2.44 to 2.45"}, "bader_charges_e": {"Ni51": -0.03, "Ni52": -0.03}, "moments_muB": {"cell": 50.64, "Ni51": 0.81, "Ni52": 0.81}, "work_function_eV": 4.99, "d_band_centres_from_the_fermi_level_eV": {"Ni51": -1.93, "Ni52": -1.93}, "cell's_moment_by_method_muB": {"r²SCAN+rVV10": 50.6, "rev-vdW-DF2": 41.1, "RPBE": 41.9}, "dipole_e_Å": 0.0}, {"state": "the arriving gas", "is": "a molecule of N₂H₄", "lengths_Å": {"H67–N65": 1.02}, "stiff_vibrations_per_cm": [1305, 1338, 1673, 1686, 3441, 3453, 3547, 3556], "bonded_neighbours_Å": {"N65": "H68 1.01, H67 1.02, N66 1.43", "H67": "N65 1.02"}, "bader_charges_e": {"N65": -0.69, "H67": 0.33}, "homo_lumo_gap_eV": {"r²SCAN+rVV10": 5.77}}, {"state": "the path's start", "is": "a minimum", "energy_eV": -1.45, "lengths_Å": {"H67–N65": 1.02, "H67–Ni51": 2.68, "N65–Ni52": 2.04}, "stiff_vibrations_per_cm": [1383, 1597, 1610, 3367, 3374, 3462, 3471], "bonded_neighbours_Å": {"Ni51": "9 Ni at 2.37 to 2.52", "Ni52": "N65 2.04, 9 Ni at 2.45 to 2.52", "N65": "H68 1.02, H67 1.02, N66 1.46, Ni52 2.04", "H67": "N65 1.02"}, "bader_charges_e": {"Ni51": -0.1, "Ni52": 0.15, "N65": -0.73, "H67": 0.41, "sum over the atoms from the gas": 0.14}, "moments_muB": {"cell": 50.14, "Ni51": 0.74, "Ni52": 0.78, "N65": 0.02, "H67": 0.0}, "work_function_eV": 3.3, "dipole_e_Å": 0.78, "other_bonds_since_the_reactants": "Ni56–N66 formed"}, {"state": "the saddle", "is": "a saddle", "energy_eV": -0.51, "lengths_Å": {"H67–N65": 1.43, "H67–Ni51": 1.51, "N65–Ni52": 2.01}, "imaginary_wavenumber_per_cm": 1166, "stiff_vibrations_per_cm": [1324, 1598, 1839, 3368, 3389, 3479], "bonded_neighbours_Å": {"Ni51": "H67 1.51, N65 2.03, 9 Ni at 2.41 to 2.59", "Ni52": "N65 2.01, 9 Ni at 2.43 to 2.57", "N65": "H68 1.02, N66 1.45, Ni52 2.01, Ni51 2.03", "H67": "Ni51 1.51"}, "bader_charges_e": {"Ni51": 0.03, "Ni52": 0.14, "N65": -0.7, "H67": 0.11, "sum over the atoms from the gas": -0.14}, "moments_muB": {"cell": 49.83, "Ni51": 0.5, "Ni52": 0.74, "N65": 0.03, "H67": -0.02}, "work_function_eV": 3.59, "dipole_e_Å": 0.64, "other_bonds_since_the_reactants": "Ni56–N66 formed"}, {"state": "the path's end", "is": "a minimum", "energy_eV": -2.0, "lengths_Å": {"H67–N65": 2.86, "H67–Ni51": 1.71, "N65–Ni52": 1.92}, "stiff_vibrations_per_cm": [1354, 1615, 3378, 3429, 3469], "bonded_neighbours_Å": {"Ni51": "H67 1.71, N65 1.95, 9 Ni at 2.44 to 2.57", "Ni52": "N65 1.92, 9 Ni at 2.43 to 2.57", "N65": "H68 1.02, N66 1.45, Ni52 1.92, Ni51 1.95", "H67": "Ni50 1.67, Ni62 1.69, Ni51 1.71"}, "bader_charges_e": {"Ni51": 0.26, "Ni52": 0.17, "N65": -0.77, "H67": -0.27, "sum over the atoms from the gas": -0.63}, "moments_muB": {"cell": 49.69, "Ni51": 0.67, "Ni52": 0.72, "N65": 0.08, "H67": -0.01}, "work_function_eV": 3.85, "dipole_e_Å": 0.52, "other_bonds_since_the_reactants": "Ni50–H67, Ni51–N65, Ni56–N66 and Ni62–H67 formed"}]}, "structures": {"about": "Positions in Å of the reacting groups and the atoms that hold them, with the vacuum along +z. The slab is periodic in its plane, so two bonded atoms may be printed a cell apart. The minima and saddles are r²SCAN+rVV10's.", "the path's start": "Ni50 3.68 -0.72 11.98; Ni51 2.46 1.36 11.92; Ni52 1.21 3.54 12.09; Ni56 3.70 3.53 12.09; Ni62 1.23 -0.72 11.98; N65 1.74 3.38 14.05; N66 3.17 3.66 14.06; H67 1.63 2.38 14.26; H68 1.25 3.92 14.77; H69 3.66 3.12 14.77; H70 3.28 4.66 14.26", "the saddle": "Ni50 3.69 -0.73 11.99; Ni51 2.42 1.36 12.03; Ni52 1.19 3.50 12.06; Ni56 3.76 3.58 12.05; Ni62 1.22 -0.74 11.98; N65 2.02 2.55 13.63; N66 3.23 3.29 13.96; H67 2.51 1.21 13.53; H68 1.44 2.38 14.45; H69 3.85 2.75 14.56; H70 2.97 4.16 14.43", "the path's end": "Ni50 3.69 -0.72 12.00; Ni51 2.42 1.39 12.13; Ni52 1.19 3.52 12.06; Ni56 3.76 3.58 12.06; Ni62 1.22 -0.73 12.00; N65 1.98 2.64 13.56; N66 3.20 3.32 13.95; H67 2.46 -0.11 12.96; H68 1.46 2.34 14.38; H69 3.80 2.71 14.50; H70 3.00 4.17 14.48"}, "run_times": ["search for the step's paths with the learned potential PET-MAD and D3(BJ) (70 atoms): 2,210 s on 16 vCPUs (AMD EPYC).", "first guesses at the step's saddles with the learned potential PET-MAD and D3(BJ) (70 atoms): 241 s on 16 vCPUs (AMD EPYC).", "searches for saddles and their ends with a learned potential, and not DFT, 3 runs (70 atoms): 11 to 37 s each on one shared H100.", "turning groups about their bonds, with no energies: 2 s on 4 vCPUs (AMD EPYC).", "relaxations with a learned potential, and not DFT, 2 runs (70 atoms): 15 to 34 s each on one shared H100.", "checks of the proposed structures with the learned potential PET-MAD and D3(BJ), 2 runs (70 atoms): 13 to 74 s each on 8 vCPUs (AMD EPYC).", "r²SCAN+rVV10 relaxation in our DFT code, with the learned potential PET-MAD choosing the steps, 9 runs (64 to 70 atoms): 307 to 2,156 s each on 16 vCPUs (AMD EPYC, Intel Xeon).", "r²SCAN+rVV10 single point in our DFT code, with a search for lower electronic states, 12 runs (64 to 70 atoms): 295 to 787 s each on 16 vCPUs (AMD EPYC, AMD EPYC 9755, Intel Xeon, Intel Xeon 6975P-C).", "r²SCAN+rVV10 relaxation of a molecule in our DFT code, with the learned potential PET-MAD choosing the steps (6 atoms): 12 s on 8 vCPUs (AMD EPYC).", "r²SCAN+rVV10 single point of a molecule in our DFT code, with a search for lower electronic states (6 atoms): 12 s on 8 vCPUs (AMD EPYC).", "r²SCAN+rVV10 search for saddles and their ends in our DFT code, with the learned potential PET-MAD choosing the steps (70 atoms): 9,571 s on 16 vCPUs (Intel Xeon).", "search for the lowest product with the learned potential PET-MAD and D3(BJ) (70 atoms): 337 s on 16 vCPUs (AMD EPYC).", "rev-vdW-DF2 single point of a molecule in our DFT code, with a search for lower electronic states (6 atoms): 9 s on 8 vCPUs (AMD EPYC).", "RPBE single point of a molecule in our DFT code, with a search for lower electronic states (6 atoms): 5 s on 8 vCPUs (AMD EPYC).", "rev-vdW-DF2 single point in our DFT code, with a search for lower electronic states (64 atoms): 108 s on 16 vCPUs (AMD EPYC).", "RPBE single point in our DFT code, with a search for lower electronic states (64 atoms): 117 s on 16 vCPUs (AMD EPYC).", "rev-vdW-DF2 single points on 3 structures in our DFT code, with a search for lower electronic states (70 atoms): 908 s on 16 vCPUs (Intel Xeon).", "RPBE single points on 3 structures in our DFT code, with a search for lower electronic states (70 atoms): 611 s on 16 vCPUs (AMD EPYC 9755).", "r²SCAN+rVV10 force constants by finite differences in our DFT code, 4 runs (64 to 70 atoms): 671 to 4,010 s each on 16 vCPUs (AMD EPYC, Intel Xeon, Intel Xeon 6975P-C).", "r²SCAN+rVV10 force constants by finite differences in our DFT code (6 atoms): 61 s on 8 vCPUs (AMD EPYC)."]}